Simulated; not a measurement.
{"step": "Rh(CH2CHCH2)3* + O* → Rh(CH2CHCH2)2* + CH2CHCH2O*", "face": "Rh(111)", "about": "Part of a network of reactions for the thermal atomic layer deposition of Rh on itself. The slab was cut from the crystal at rev-vdW-DF2's lattice (a = 3.811 Å), and is 6.6 Å thick, with its lowest 50% of atoms held. In rev-vdW-DF2's tests of this slab with Cl, CO and an adatom, a finer k-mesh than the energies' moved an energy of adsorption by up to 0.01 eV (0.6%), a wider cell (where the site was the same) by 0.04 eV (2.1%), and more held layers by 0.06 eV (3.0%), where the percentages are of those energies' mean size. The clean slab has no moment in rev-vdW-DF2, but r²SCAN+rVV10 has a magnetic state that is 3 meV an atom lower, which isn't used.", "method": "Plane-wave PAW DFT in our DFT code. rev-vdW-DF2 made the structures and vibrations, from starts that learned potentials proposed, and r²SCAN+rVV10, optB88-vdW and RPBE are single points on those structures. optB88-vdW is close kin to rev-vdW-DF2, so their agreement shows little, and RPBE has no dispersion, so it binds large fragments too weakly. A star marks what is adsorbed. Each fragment is alone in its cell on a clean face, where a film that grows is crowded and rough. Energies are electronic, with no zero-point energy unless they say so. The slab is Rh100, with its lowest 50 atoms held, in a cell of 1.57 nm² by 27.5 Å, with a dipole correction. Its k-mesh is 2×2 shifted for structures and 3×3 for energies, which are extrapolated from a Gaussian smearing of 0.2 eV. Each energy had a search for lower electronic states. rev-vdW-DF2's also tested for a magnet, and the other methods have spin only where it found one. Wavenumbers are with the slab held still, so by the reduced mass the stretch of a bond to one of its atoms is too low, by up to about half where that atom is much the lighter. Reactants and products are each at their lowest found, and apart, from runs that aren't among those timed here. For a metal complex that any cycle doses, a whole silane, H2, O2, O3 and N2O, that is only among the forms in which it lands from the gas. Atoms count as bonded within 1.22 times the sum of their covalent radii plus 0.1 Å, and hollows of different stacking aren't told apart.", "search": "The learned potential PET-MAD began 64 scans, and refined the lowest. Another learned potential climbed from 32 copies of the lowest tops. A second search began from a low pose of Rh(CH2CHCH2)3* that DFT had relaxed. DFT tried 6 of the lowest paths, and a lower one may exist. Moves between sites and conformers are taken to be faster than the step. One calculator jumped between all these structures, which is the likely cause of any warning on its trajectory's energy.", "known_errors": ["Against 15 barriers of small molecules on Ru, Rh, Ir and NiAl, derived from measurements (three are those of functionals that match molecular beams, one of them RPBE), the mean absolute error was 0.41 eV (46% of the mean size) in rev-vdW-DF2, 0.50 (55%) in r²SCAN+rVV10, 0.35 (39%) in optB88-vdW and 0.16 (18%) in RPBE. On average rev-vdW-DF2 put the 7 from the gas 0.56 eV (77%) too low, the 5 splittings on the surface 0.29 eV (31%) too low and the 3 recombinations 0.28 eV (22%) too high. In rev-vdW-DF2, 29 differences between them of over 0.2 eV (0.87 on average) were 58% off, and 86% had the right sign. So rev-vdW-DF2 missed our pass mark (0.2 eV and 25%, with differences under 50% off and 85% right in sign). RPBE met it. Trends between faces are barely tested. No measured case had a halogen, a precursor or a large ligand, or was on Mo or a silicide.", "In all 26 whole reactions that were checked against tabulated enthalpies (of metal halides, carbonyls and RuO₄), all four methods put the way from the gaseous precursor to the film too far uphill, by a mean 1.6 to 1.9 eV a molecule (47% to 57% of the mean size). Their spread doesn't show this error, and how it's shared among the steps is unknown.", "A random 162 steps were searched again on PET-MAD alone, about three times as hard and from another seed. In rev-vdW-DF2 its top was over 0.1 eV lower (about 14% of a typical barrier) in 24, and that much higher in 11. Only 10 of the lower ones were converged saddles that lead to the products, and those were at most 0.5 eV lower.", "As a test of the program alone, VASP made r²SCAN+rVV10 single points on the same structures for 1099 steps of smaller fragments without spin. Its barriers differed from our DFT code's by a mean 0.004 eV (0.6% of their mean size), and by at most 0.03."], "outcome": "The top is a saddle that was converged on DFT's forces, with a negative curvature along its mode. DFT relaxations from its two sides gave the structures before and after it. Those could stop at 0.05 eV/Å, so either may be a shelf and no true minimum. It's the highest point of a path of several stages, not all of which DFT followed.", "top_above_the_reactants_eV": {"rev-vdW-DF2": 1.43, "r²SCAN+rVV10": 1.58, "optB88-vdW": 1.31, "RPBE": 1.15, "range": "0.43 eV, 31% of their mean size (0.27 eV without RPBE)"}, "reaction_energy_eV": {"rev-vdW-DF2": -0.21, "r²SCAN+rVV10": -0.27, "optB88-vdW": -0.24, "RPBE": -0.52, "range": "0.31 eV, 100% of their mean size (0.06 eV without RPBE)", "signs": "agree"}, "rates": {"about": "By transition-state theory, at kT/h over the highest in free energy of the top and the two sides, with no tunnelling, diffusion or count of equivalent paths. Where two fragments meet, a constant is per site, and is to be multiplied by both coverages. The adsorbate's atoms vibrate harmonically on a rigid slab, with imaginary modes and those under 50 cm⁻¹ raised to that, which understates the entropy of what is loosely bound.", "°C": [200, 300, 400], "forward": {"rev-vdW-DF2_zero_point_change_to_the_top_eV": 0.05, "rev-vdW-DF2_prefactor_over_the_top_at_300_°C_per_s": "1.4e+14", "log10_rate_constant_per_s": {"rev-vdW-DF2": [-1.7, 1.1, 3.1], "r²SCAN+rVV10": [-3.3, -0.2, 2.0], "optB88-vdW": [-0.4, 2.2, 4.0], "RPBE": [1.2, 3.6, 5.2], "range": [4.5, 3.8, 3.2], "range_without_RPBE": [2.9, 2.4, 2.0]}}, "backward": {"rev-vdW-DF2_zero_point_change_to_the_top_eV": -0.02, "rev-vdW-DF2_prefactor_over_the_top_at_300_°C_per_s": "6.0e+12", "log10_rate_constant_per_s": {"rev-vdW-DF2": [-4.4, -1.4, 0.7], "r²SCAN+rVV10": [-6.7, -3.3, -0.8], "optB88-vdW": [-3.5, -0.6, 1.4], "RPBE": [-4.9, -1.8, 0.4], "range": [3.2, 2.7, 2.2], "range_without_RPBE": [3.2, 2.7, 2.2]}}}, "in_rev-vdW-DF2": {"apart": {"Rh(CH2CHCH2)3*": "Rh to 3 Rh; C to 1 Rh (×3); C to 2 Rh; H to 1 Rh", "O*": "O to 3 Rh", "Rh(CH2CHCH2)2*": "Rh to 3 Rh; C to 1 Rh (×3)", "CH2CHCH2O*": "C to 1 Rh (×2); O to 2 Rh"}, "along_the_path": {"before": {"eV_against_the_top_on_the_structures_mesh": -0.94, "parting_Rh1–C18_Å": 2.16, "forming_C23–O26_Å": 2.84, "bonded": "Rh to 4 Rh; C to 1 Rh (×5); O to 3 Rh"}, "top": {"eV_against_the_top_on_the_structures_mesh": 0.0, "parting_Rh1–C18_Å": 2.21, "forming_C23–O26_Å": 1.92, "bonded": "Rh to 3 Rh; C to 1 Rh (×3); O to 3 Rh"}, "after": {"eV_against_the_top_on_the_structures_mesh": -0.71, "parting_Rh1–C18_Å": 2.19, "forming_C23–O26_Å": 1.44, "bonded": "Rh to 3 Rh; C to 1 Rh (×4); O to 3 Rh"}}, "at_the_top": {"bonds_to_the_slab_Å": {"Rh1–Rh(s)": [2.66, 2.69, 3.08], "C7–Rh(s)": [2.11], "C10–Rh(s)": [2.16], "C13–Rh(s)": [2.2], "O26–Rh(s)": [2.03, 2.07, 2.1]}, "own_bonds_Å": {"Rh1–C2": 2.14, "Rh1–C5": 2.19, "C2–C5": 1.41, "C5–C7": 1.47, "C10–C13": 1.42, "Rh1–C15": 2.07, "C13–C15": 1.49, "Rh1–C18": 2.21, "C18–C21": 1.41, "C21–C23": 1.4}, "bader_charge_e": -0.51, "bader_charges_e": {"Rh1": 0.34, "C2": -0.08, "C5": -0.07, "C7": -0.12, "C10": -0.12, "C13": -0.06, "C15": -0.06, "C18": -0.07, "C21": -0.03, "C23": 0.1, "O26": -0.77}, "work_function_eV": {"clean": 5.42, "with_it": 4.42}, "d_band_centre_of_the_bonded_atoms_when_clean_eV": -1.77, "largest_move_of_a_slab_atom_Å": 0.27, "wavenumbers_cm-1": "396i 28 54 74 79 91 111 125 137 151 211 216 225 247 286 311 322 330 359 383 392 397 410 438 441 507 574 620 696 724 732 784 801 857 879 908 915 922 933 942 955 964 978 995 1006 1023 1028 1064 1151 1154 1175 1201 1211 1230 1332 1335 1376 1390 1395 1423 1444 1459 1485 2771 2902 2947 2971 2975 2976 2991 2999 3012 3014 3033 3055 3080 3093 3119", "structure_Å": "Rh1 0.00 0.00 2.30; C2 -0.61 1.24 3.93; H3 -1.38 0.77 4.54; H4 0.25 1.61 4.50; C5 -0.98 1.90 2.74; H6 -0.38 2.76 2.40; C7 -2.34 1.81 2.19; H8 -2.84 2.81 2.17; H9 -2.99 1.09 2.71; C10 4.09 1.35 2.24; H11 4.66 2.27 2.38; H12 4.63 0.43 2.52; C13 2.67 1.38 2.39; H14 2.22 2.37 2.54; C15 1.94 0.24 2.99; H16 2.45 -0.72 2.80; H17 1.86 0.40 4.08; C18 -0.36 -1.47 3.91; H19 -1.43 -1.32 4.13; H20 0.31 -1.19 4.73; C21 -0.05 -2.63 3.18; H22 -0.85 -3.12 2.61; C23 1.22 -3.22 3.13; H24 2.03 -2.80 3.74; H25 1.31 -4.29 2.91; O26 1.90 -2.78 1.39; Rh(s) -0.86 -1.13 0.01; Rh(s) 1.84 -1.13 0.10; Rh(s) 0.52 1.25 0.01; Rh(s) -2.18 1.23 0.16; Rh(s) 3.22 1.22 0.27; Rh(s) 0.52 -3.47 0.02; Rh(s) 3.25 -3.47 0.05"}}, "notes": ["Whatever has over nine atoms other than H is in a wider cell than the rest. Each energy is taken against its own cell's clean slab."], "run_times": ["a search for a fragment's poses with the learned potential PET-MAD (125 atoms): 641 s on 16 vCPUs (AMD EPYC).", "a search for a step's saddles with the learned potential PET-MAD, 2 runs (126 atoms): 4,371 to 6,554 s each on 16 vCPUs (AMD EPYC, AMD EPYC 9755).", "rev-vdW-DF2 search for a saddle and its ends in our DFT code, with the learned potential PET-MAD choosing the steps, 2 runs (126 atoms): 5,401 to 16,953 s each on 16 vCPUs (AMD EPYC, AMD EPYC 9755).", "rev-vdW-DF2 relaxation of a slab in our DFT code (100 atoms): 59 s on 16 vCPUs (AMD EPYC).", "rev-vdW-DF2 single point on a slab in our DFT code, with a search for lower electronic states, 3 runs (100 to 126 atoms): 39 to 1,503 s each on 16 vCPUs (AMD EPYC, Intel Xeon 6975P-C).", "r²SCAN+rVV10 single point on a slab in our DFT code, with a search for lower electronic states, 2 runs (100 to 126 atoms): 298 to 1,234 s each on 16 vCPUs (AMD EPYC, AMD EPYC 9755).", "optB88-vdW single point on a slab in our DFT code, with a search for lower electronic states, 2 runs (100 to 126 atoms): 86 to 232 s each on 16 vCPUs (AMD EPYC, Intel Xeon 6975P-C).", "RPBE single point on a slab in our DFT code, with a search for lower electronic states, 2 runs (100 to 126 atoms): 68 to 170 s each on 16 vCPUs (AMD EPYC, Intel Xeon 6975P-C).", "searches for saddles and their ends with a learned potential, and not DFT (126 atoms): 8 s on one shared H100.", "rev-vdW-DF2 relaxation of a held top in our DFT code, with the learned potential PET-MAD choosing the steps (126 atoms): 236 s on 16 vCPUs (AMD EPYC).", "rev-vdW-DF2 force constants of an adsorbate by finite differences in our DFT code, 5 runs (126 atoms): 2,427 to 3,261 s each on 16 vCPUs (AMD EPYC 9755)."]}